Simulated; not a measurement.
{"formula": "MgSiO3", "space_group": "C2/c", "property": "Seebeck coefficient against doping and temperature", "of": {"carriers": "holes"}, "method": {"name": "Boltzmann equation at a constant relaxation time, on r²SCAN's bands with spin–orbit coupling", "program": "The DFT code and BoltzTraP2 26.3.1"}, "notes": ["BoltzTraP2 interpolated the bands from 161 k-points that symmetry leaves distinct, and misses further points near the edges by about 1 meV.", "Each mass is that of one parabolic band with as many holes and the same conductivity or Seebeck coefficient.", "The values without an axis are for grains of all orientations side by side. In so low a symmetry the axes are the conductivity's principal ones, which are found anew at each doping and temperature.", "While one sign of carrier conducts, the coefficient depends on how the relaxation time changes with energy, and not on its length. The second set of values has scattering in proportion to the density of states, which in doped crystals missed measurements by more, nearly always falling short, and sometimes had the wrong sign.", "The highest power factor is sought among the dopings of 10¹⁷ to 10²¹ per cm³ that give the coefficient the carriers' own sign, and leave the Fermi level within 0.5 eV of the gap.", "Doping only moves the Fermi level in the static crystal's bands, which is crude at 10²¹ per cm³. Phonon drag and polarons are left out, and whether the crystal can be so doped or so heated isn't calculated.", "The remaining notes are on the crystal's structure and ground state.", "The gap in r²SCAN is typically 20 to 30% too narrow, by our tests."], "caution": "Some of these results are doubtful; see the notes after them.", "values": {"net_doping_per_cm3": [1e+18, 1e+19, 1e+20, 1e+21], "seebeck_coefficient_microvolt_per_K": {"300 K": [676, 478, 283, 109], "600 K": [749, 550, 352, 158], "900 K": [780, 582, 383, 185]}, "seebeck_coefficient_with_scattering_by_density_of_states_microvolt_per_K": {"300 K": [615, 417, 224, 65], "600 K": [708, 510, 313, 129], "900 K": [752, 553, 355, 161]}, "seebeck_coefficient_by_axis_microvolt_per_K": {"best conducting": {"300 K": [680, 482, 287, 118], "600 K": [756, 558, 360, 165], "900 K": [784, 585, 387, 187]}, "second": {"300 K": [668, 470, 274, 93], "600 K": [733, 535, 336, 139], "900 K": [772, 574, 375, 180]}, "third": {"300 K": [674, 475, 279, 97], "600 K": [739, 540, 342, 147], "900 K": [775, 577, 379, 182]}}, "conductivity_over_relaxation_time_1e18_per_ohm_m_s": {"300 K": [0.0065, 0.065, 0.63, 5.2], "600 K": [0.0047, 0.047, 0.46, 4.0], "900 K": [0.0035, 0.035, 0.35, 3.1]}, "conductivity_over_relaxation_time_by_axis_1e18_per_ohm_m_s": {"best conducting": {"300 K": [0.012, 0.12, 1.2, 10], "600 K": [0.0091, 0.091, 0.9, 8.1], "900 K": [0.0071, 0.071, 0.7, 6.4]}, "second": {"300 K": [0.0044, 0.044, 0.43, 3.3], "600 K": [0.0029, 0.029, 0.28, 2.3], "900 K": [0.0021, 0.021, 0.2, 1.7]}, "third": {"300 K": [0.003, 0.03, 0.29, 2.3], "600 K": [0.002, 0.02, 0.2, 1.7], "900 K": [0.0015, 0.015, 0.14, 1.3]}}, "fermi_level_below_the_valence_band_top_eV": {"300 K": [-0.14, -0.08, -0.02, 0.07], "600 K": [-0.34, -0.23, -0.1, 0.03], "900 K": [-0.57, -0.39, -0.21, -0.01]}, "conductivity_mass_in_electron_masses": {"300 K": [4.4, 4.4, 4.5, 5.4], "600 K": [6.0, 6.0, 6.1, 7.0], "900 K": [8.0, 8.0, 8.1, 9.0]}, "seebeck_mass_in_electron_masses": {"300 K": [4.1, 4.1, 4.1, 4.0], "600 K": [3.6, 3.6, 3.6, 3.3], "900 K": [3.1, 3.1, 3.0, 2.8]}, "highest_power_factor_over_relaxation_time_1e10_W_per_m_K2_s": {"300 K": 7.1, "600 K": 10, "900 K": 11}, "doping_at_that_power_factor_per_cm3": {"300 K": 5e+20, "600 K": 7e+20, "900 K": 9e+20}, "seebeck_coefficient_at_that_power_factor_microvolt_per_K": {"300 K": 162, "600 K": 187, "900 K": 195}, "gap_of_these_bands_eV": 5.49}, "structure": {"cell": {"a": 10.064, "b": 8.719, "c": 5.309, "beta": 112.5}, "sites": [["Mg", "4e", 0, 0.0976, 0.25], ["Mg", "4e", 0, 0.7378, 0.25], ["Si", "8f", 0.2081, 0.4097, 0.2039], ["O", "8f", 0.1183, 0.0931, 0.6647], ["O", "8f", 0.1222, 0.2521, 0.1579], ["O", "8f", 0.1513, 0.4709, 0.8827]], "relaxed_in": "r²SCAN", "starting_structure": "a calculated one from the Materials Project"}, "ground_state": {"method": "r²SCAN", "program": "dft", "energy_above_hull_meV_per_atom": 7, "magnetic_order": "none"}, "notes_on_the_results": {"notes": ["The bands have a gap of 5.49 eV, against a gap of 5.49 eV without spin–orbit coupling.", "Within 0.3 eV of their top, the valence bands have maxima at the zone-boundary point k = (1, 0, 0) (one valley). Here k is in the reciprocal axes of the conventional cell. Valleys with a barrier of under 15 meV between them count as one.", "The remaining notes are on the crystal's structure and ground state.", "The crystal lies 7 meV per atom above another structure of this formula, a measured one (COD 1548551) in space group P2_1/c."], "on_the_method": {"known_error": "In our only tests with gaps over 1 eV in r²SCAN, on three oxides and TiCoSb, whose gaps reach 2.2 eV, it fell short of all 14 measured coefficients, typically by a third."}}, "run_times": {"this_property": ["r²SCAN+SOC single point with band energies, 3 runs (20 atoms, 45 k-points): from 22 s (bands at 54 k-points) to 38 s (bands at 105 k-points) on 16 vCPUs, summing to 82 s.", "BoltzTraP2, band interpolation and Boltzmann transport (20 atoms, 10 bands, 161 irreducible k-points): 6 s on 4 vCPUs (AMD EPYC).", "BoltzTraP2, band interpolation and search for valleys (20 atoms, 10 bands, 161 irreducible k-points): 3 s on 4 vCPUs (Intel Xeon).", "Together these used 22 vCPU-minutes."]}}